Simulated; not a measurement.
{"formula": "Mo3Ge", "space_group": "Pm-3n", "property": "vacancy", "of": {"defect": "Ge vacancy", "charge": 0}, "method": {"name": "r²SCAN supercell, relaxed in a fixed cell", "program": "dft", "known_error": "In 25 pure metals the vacancy's energy was 0.3 eV from the measured one on average and up to 1.1 eV off; no alloy or metallic compound was checked, and of magnetic compounds only two oxides, whose O vacancies were 0.3 and 0.9 eV too high."}, "notes": ["It is in a supercell of 64 atoms that repeats every 9.9 Å.", "In the compound the chemical potential of Ge is at most its element's, and wherever it is lower, the vacancy costs less by as much."], "structure": {"cell": {"a": 4.934}, "sites": [["Mo", "6c", 0.25, 0, 0.5], ["Ge", "2a", 0, 0, 0]], "relaxed_in": "r²SCAN", "starting_structure": "a calculated one from the Materials Project"}, "values": {"formation_energy_with_its_atom_put_in_its_element_eV": 2.98, "the_same_with_no_atom_moved_eV": 3.16, "element_as": "Ge (space group Fd-3m)", "change_of_net_moment_muB": 0.0}, "ground_state": {"method": "r²SCAN", "program": "dft", "energy_above_hull_meV_per_atom": 0, "magnetic_order": "none"}, "notes_on_the_results": {"notes": ["Relaxing moves the nearest atoms: 12 Mo by 0.05 Å inwards on average.", "A learned potential (PET-OMat) gave DFT its first guess, and found no other low minimum by pushing the atoms around this vacancy."]}, "run_times": {"this_property": ["The learned potential PET-OMat, relaxations of a supercell with a vacancy (63 atoms, 1 defect position): 25 s on 16 vCPUs (Intel Xeon).", "r²SCAN relaxation in a fixed cell, 2 runs (3×3×3 k-mesh): 67 s (63 atoms, 5 steps) and 3.0 min (64 atoms, 4 steps) on 16 vCPUs (AMD EPYC).", "r²SCAN single point, 4 runs (63 atoms): from 58 s (3×3×3 k-mesh) to 1.8 min (3×3×3 k-mesh, spin-polarised) on 16 vCPUs (AMD EPYC), summing to 5.3 min.", "r²SCAN single point, 2 runs (8 atoms): 5 s (6×6×6 k-mesh) and 13 s (2,048 k-points) on 4 vCPUs (AMD EPYC).", "Together these used 2.6 vCPU-hours.", "Its runs, timed or not, include those on the perfect crystal, but not any shared ones behind its element's energy."]}}